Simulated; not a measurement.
{"molecule": "RhMe3", "what": "How trimethylrhodium ionises, takes up an electron and breaks into ions, in the gas", "formula": "C3H9Rh", "ligands": {"Me": "methyl"}, "about": "Each species is calculated as one molecule in vacuum, in its lowest form found. Molecules are chosen to fill series, and some have never been made.", "series": ["The ions of MMe3, in the gas", "The ions of RhX3, in the gas", "The ions of RhMeₙ, in the gas", "The ions of RhMe₃₋ₙFₙ, in the gas", "The ions of RhMe₃₋ₙClₙ, in the gas", "Ions by the loss of Me from MMe3, in the gas", "Ions by the loss of X from RhX3, in the gas", "Ions by the loss of Me from RhMeₙ, in the gas"], "method": {"program": "PySCF 2.15.1, with density fitting. Our own code converges most of its orbitals, by direct minimisation, moves the atoms, and does some of its sums in a faster order.", "structures": "Relaxed in ωB97X-D3(BJ) and def2-TZVP (def2-SVP on C and H past 12 atoms), with core potentials beyond Kr, and with diffuse s and p functions for an anion. Differences of its forces gave the harmonic vibrations. Hirshfeld's charges and spins rest on spherical, spin-restricted Hartree–Fock atoms in their ground configurations, with fractional fillings.", "search": "A neutral's shapes, conformers and spins were searched with the learned potential OrbMol-v2, and then with DFT. Each ion was relaxed in its likely spins, first in def2-SVP, from the neutral's structure, from forms that the potential proposed and, with up to 8 atoms, from stretched and bent ones. It's the lowest form that any start reached, even if its bonds changed. Other isomers weren't searched for, and may lie lower.", "energies": "Differences of single points on those structures, with all electrons and scalar relativity (X2C), in x2c-TZVPPall with diffuse s, p and d functions (on H, x2c-TZVPall with a diffuse s). Each electronic state is the lowest found in ωB97X-D3(BJ), and the other methods start from it. Open shells are unrestricted, and so is a singlet where that was found to lower it. The main method is ωB97M-V, whose VV10 term is added after convergence, and B2GP-PLYP is a double hybrid. Each species has the spin that is lowest in ωB97M-V, unless all three other functionals put another lower. PBE0, and r²SCAN more so, tend to spread a hole or an extra electron too widely, which makes such ions too stable. An anion counts only if it holds its electron, in ωB97M-V and at its own structure, since the energy of one that doesn't depends on the basis.", "CCSD(T)": "On BHandHLYP's determinant of the same state, in x2c-QZVPPall with diffuse s to f functions (on H, x2c-TZVPPall with diffuse s and p). The empty orbitals are cut to the natural ones with fillings over about 10⁻⁴, and MP2 adds the rest. The valence is correlated, with the outer core of groups 1 to 12 and the filled d shell of groups 13 and 14. It isn't extrapolated to a complete basis.", "shared_terms": "Every method's value includes the same spin–orbit shift, from two-component X2C with Boettger's screening, in a split-valence basis, with 30% exact and 70% non-collinear Slater exchange, whose spin part is scaled where a transition metal's spin would otherwise change. In tests that scaling itself lowered a state by up to 0.14 eV (2% of an ionisation energy), and which states had it isn't recorded. The shift can also miss much of a degenerate level's lowering, which matters most in small radicals of heavy metals. Adiabatic values and thresholds are for 0 K, with the same unscaled zero-point energies. Vertical ones have none. An affinity is positive where the anion lies below the neutral.", "neutrals_whose_search_was_refined_in_PBE0-D3(BJ)_in_dft": ["CH3"]}, "checks_against_measurements": ["On 24 measured vertical ionisation energies of transition metals' compounds (d⁰ and d¹⁰ halides and oxides, metallocenes and two carbonyls), ωB97M-V is off by a mean of 0.22 eV (2.3%), which passes the limit of 5% that was set beforehand, as do its trends. It had no case like this one, so this counts as unchecked.", "On 23 measured adiabatic ionisation energies of transition metals' compounds (small oxides, carbonyls, Cp compounds and three monofluorides), ωB97M-V is off by a mean of 0.22 eV (2.9%), which passes the limit of 5% that was set beforehand, as do its trends. It had no case like this one, so this counts as unchecked.", "On 36 measured adiabatic electron affinities of transition metals' compounds (mostly oxides and carbonyls, with only two halides), ωB97M-V is off by a mean of 0.20 eV (9.8%), which passes the limit of 12% that was set beforehand, as do its trends. It had no case like this one, so this counts as unchecked.", "On 14 measured vertical detachment energies (two thirds of them of metal halides' closed-shell anions), ωB97M-V is off by a mean of 0.13 eV (2.7%), but that is too few to judge. It gave no value for 1 more. Its mean signed error is -2.0%, and its largest is 0.22 eV. Its differences between related molecules are 17% off, and 5 of the 5 that are clearly not zero have the right sign. The other methods' mean errors are PBE0-D3(BJ) 11.1% on 14, r²SCAN-D4 15.0% on 14, B2GP-PLYP-D3(BJ) 5.4% on 14, CCSD(T) 1.2% on 14.", "On 16 measured thresholds of dissociative ionisation (of halomethanes, three hydrides and three carbonyls), ωB97M-V is off by a mean of 0.25 eV (2.1%), which passes the limit of 3% that was set beforehand, as do its trends. It had no case like this one, so this counts as unchecked.", "Vertical affinities and the other thresholds have no check of their own."], "check_of_the_search": "120 of these molecules, of up to 25 atoms, were drawn at random and calculated again from other starts, with twice the search. Of 63 main-group ones, 59 kept their ionisation energies and adiabatic affinity within 0.05 eV (about 0.5% of an ionisation energy), and in 1 a value changed by over 0.2 eV or only one search found the ion. Of 57 with a transition metal, 54 kept their ionisation energies and adiabatic affinity within 0.05 eV (about 0.5% of an ionisation energy), and in none a value changed by over 0.2 eV or only one search found the ion.", "check_in_a_second_code": "Psi4 1.11 repeated ωB97M-V's single points for 56 small molecules drawn at random, from its own first guess and with no search for the electronic state. Of 99 adiabatic ionisation energies and affinities, 88 agree within 0.02 eV (about 0.2% of an ionisation energy, or 1% of an affinity), and 9 differ by over 0.1 eV. In 8 of those Psi4's total energies are the higher, as they would be if it stopped in a higher state. The median difference is 0.3 meV. ", "doubts": ["Some of these results are doubtful; see the notes after them."], "ionisation": {"vertical_ionisation_energy": {"eV": {"ωB97M-V": 8.01, "PBE0-D3(BJ)": 7.89, "r²SCAN-D4": 7.84, "B2GP-PLYP-D3(BJ)": 8.03, "CCSD(T)": 8.05}, "agreement": "They agree on its sign, and span 0.21 eV (3% of ωB97M-V's).", "of_which_eV": {"spin–orbit": -0.06}}, "adiabatic_ionisation_energy": {"eV": {"ωB97M-V": 7.9, "PBE0-D3(BJ)": 7.73, "r²SCAN-D4": 7.63, "B2GP-PLYP-D3(BJ)": 7.86, "CCSD(T)": 7.89}, "agreement": "They agree on its sign, and span 0.27 eV (3% of ωB97M-V's).", "of_which_eV": {"zero-point": 0.01, "spin–orbit": -0.02}}, "the_ion's_relaxation_from_the_neutral's_structure_in_ωB97M-V_eV": -0.16, "the_orbital_that_is_emptied_in_ωB97M-V": {"percent_on": {"Rh 4d": 89, "H 1s": 5}, "rms_radius_Å": 1.2, "without_that_electron_it_is_a": "doublet"}}, "attachment": {"adiabatic_electron_affinity": {"eV": {"ωB97M-V": 0.48, "PBE0-D3(BJ)": 0.35, "r²SCAN-D4": 0.33, "B2GP-PLYP-D3(BJ)": 0.22, "CCSD(T)": 0.42}, "agreement": "They agree on its sign, and span 0.26 eV (54% of ωB97M-V's).", "of_which_eV": {"zero-point": 0.13, "spin–orbit": 0.01}}, "anion's_vertical_detachment_energy": {"eV": {"ωB97M-V": 1.83, "PBE0-D3(BJ)": 1.71, "r²SCAN-D4": 1.61, "B2GP-PLYP-D3(BJ)": 1.81, "CCSD(T)": 1.77}, "agreement": "They agree on its sign, and span 0.22 eV (12% of ωB97M-V's).", "of_which_eV": {"spin–orbit": -0.05}}, "the_extra_electron's_orbital_in_the_relaxed_anion_in_ωB97M-V": {"percent_on": {"Rh 4d": 58, "C 2p": 31, "C 2s": 4}, "rms_radius_Å": 1.7, "note": "One of the two states is a broken-symmetry singlet, which can make this orbital too local.", "without_that_electron_it_is_a": "singlet"}, "notes": ["At the neutral's structure, RhMe3⁻ isn't bound in these calculations, so no vertical affinity is given."]}, "breaking": {"a_threshold_is": "The least energy that an electron has to bring, for two parts at rest in their lowest forms. An ion can appear later than that, since no barrier or rate of breaking is calculated, and attachment happens only at the molecule's resonances, which aren't calculated either. A negative threshold means that the step gives out energy. To break a bond into neutrals or an ion pair, an electron usually has to excite the molecule first, which can take several eV more than the energy given. Only the breaks that are listed were calculated, and another, such as one within a ligand or the loss of H2 or HX, may need less.", "breaks": [{"parts": [{"species": "RhMe2", "name": "dimethylrhodium", "spins": {"RhMe2": "doublet", "RhMe2⁺": "triplet", "RhMe2⁻": "singlet"}, "in_ωB97M-V_eV": {"adiabatic ionisation energy": 8.02, "adiabatic electron affinity": 0.83}}, {"species": "CH3", "name": "methyl radical", "spins": {"CH3": "doublet", "CH3⁺": "singlet", "CH3⁻": "singlet"}, "in_ωB97M-V_eV": {"adiabatic ionisation energy": 9.74, "adiabatic electron affinity": 0.05}}], "thresholds": [{"bond dissociation energy at 0 K": "RhMe3 → RhMe2 + CH3", "eV": {"ωB97M-V": 2.38, "PBE0-D3(BJ)": 2.38, "r²SCAN-D4": 2.45, "B2GP-PLYP-D3(BJ)": 2.53, "CCSD(T)": 2.55}, "agreement": "They agree on its sign, and span 0.17 eV (7% of ωB97M-V's).", "of_which_eV": {"zero-point": -0.2, "spin–orbit": -0.03}}, {"dissociative ionisation": "e⁻ + RhMe3 → RhMe2⁺ + CH3 + 2 e⁻", "eV": {"ωB97M-V": 10.4, "PBE0-D3(BJ)": 10.28, "r²SCAN-D4": 10.28, "B2GP-PLYP-D3(BJ)": 10.51, "CCSD(T)": 10.54}, "agreement": "They agree on its sign, and span 0.26 eV (2% of ωB97M-V's).", "of_which_eV": {"zero-point": -0.19, "spin–orbit": -0.05}, "dissociation_energy_of_RhMe3⁺_into_these_in_ωB97M-V_eV": 2.5}, {"dissociative ionisation": "e⁻ + RhMe3 → RhMe2 + CH3⁺ + 2 e⁻", "eV": {"ωB97M-V": 12.11, "PBE0-D3(BJ)": 12.37, "r²SCAN-D4": 12.6, "B2GP-PLYP-D3(BJ)": 12.31, "CCSD(T)": 12.36}, "agreement": "They agree on its sign, and span 0.49 eV (4% of ωB97M-V's).", "of_which_eV": {"zero-point": -0.16, "spin–orbit": -0.03}, "dissociation_energy_of_RhMe3⁺_into_these_in_ωB97M-V_eV": 4.21}, {"dissociative attachment": "e⁻ + RhMe3 → RhMe2⁻ + CH3", "eV": {"ωB97M-V": 1.55, "PBE0-D3(BJ)": 1.56, "r²SCAN-D4": 1.48, "B2GP-PLYP-D3(BJ)": 1.45, "CCSD(T)": 1.46}, "agreement": "They agree on its sign, and span 0.11 eV (7% of ωB97M-V's).", "of_which_eV": {"zero-point": -0.27, "spin–orbit": 0.0}, "dissociation_energy_of_RhMe3⁻_into_these_in_ωB97M-V_eV": 2.03}, {"dissociative attachment": "e⁻ + RhMe3 → RhMe2 + CH3⁻", "eV": {"ωB97M-V": 2.33, "PBE0-D3(BJ)": 2.45, "r²SCAN-D4": 2.58, "B2GP-PLYP-D3(BJ)": 2.58, "CCSD(T)": 2.5}, "agreement": "They agree on its sign, and span 0.25 eV (11% of ωB97M-V's).", "of_which_eV": {"zero-point": -0.23, "spin–orbit": -0.03}, "dissociation_energy_of_RhMe3⁻_into_these_in_ωB97M-V_eV": 2.8}, {"ion pair": "e⁻ + RhMe3 → RhMe2⁺ + CH3⁻ + e⁻", "eV": {"ωB97M-V": 10.34, "PBE0-D3(BJ)": 10.35, "r²SCAN-D4": 10.41, "B2GP-PLYP-D3(BJ)": 10.55, "CCSD(T)": 10.49}, "agreement": "They agree on its sign, and span 0.21 eV (2% of ωB97M-V's).", "of_which_eV": {"zero-point": -0.22, "spin–orbit": -0.05}}]}], "notes": ["In ωB97M-V the lowest dissociative ionisation here is e⁻ + RhMe3 → RhMe2⁺ + CH3 + 2 e⁻, at 10.40 eV. It's the lowest in the other methods too.", "In ωB97M-V the lowest dissociative attachment here is e⁻ + RhMe3 → RhMe2⁻ + CH3, at 1.55 eV. It's the lowest in the other methods too."]}, "structures": [{"species": "RhMe3", "spin": "singlet", "spins_relaxed": ["singlet", "triplet", "quintet"], "starts_relaxed": {"by the learned potential": 30, "by DFT": 3}, "in_ωB97X-D3(BJ)": {"parts": [{"part": "Rh", "count": 1, "Hirshfeld_charge_e": 0.37}, {"part": "Me", "count": 3, "distances_Å": {"Rh–C": 1.971}, "Hirshfeld_charge_e": -0.12}], "angles_degrees": {"C–Rh–C": [97]}, "zero_point_energy_eV": 2.943, "atoms_Å": "Rh 0.000 0.000 0.000; C 1.825 0.046 0.743; H 2.385 0.956 0.475; H 1.754 -0.019 1.846; H 2.376 -0.838 0.369; C -0.551 1.804 0.572; H 0.180 2.587 0.317; H -1.517 2.044 0.088; H -0.696 1.792 1.670; C 0.474 0.460 -1.857; H -0.461 0.660 -2.417; H 1.132 1.339 -1.937; H 0.982 -0.411 -2.313"}}, {"species": "RhMe3⁺", "spin": "doublet", "⟨S²⟩_in_ωB97M-V": 0.75, "spins_relaxed": ["doublet", "quartet"], "starts_relaxed": {"by the learned potential": 24, "by DFT": 3}, "in_ωB97X-D3(BJ)": {"parts": [{"part": "Rh", "count": 1, "Hirshfeld_charge_e": 0.7, "Hirshfeld_spin": 0.92}, {"part": "Me", "count": 3, "distances_Å": {"Rh–C": 1.966}, "Hirshfeld_charge_e": 0.1, "Hirshfeld_spin": 0.03}], "angles_degrees": {"C–Rh–C": [107]}, "zero_point_energy_eV": 2.951, "atoms_Å": "Rh 0.000 0.000 0.000; C 1.760 -0.194 0.855; H 2.367 0.694 0.618; H 1.573 -0.282 1.938; H 2.207 -1.114 0.443; C -0.769 1.683 0.666; H -0.069 2.503 0.442; H -1.731 1.814 0.143; H -0.910 1.553 1.752; C 0.329 0.251 -1.922; H -0.658 0.411 -2.390; H 0.988 1.122 -2.057; H 0.803 -0.679 -2.281"}}, {"species": "RhMe3⁻", "spin": "doublet", "⟨S²⟩_in_ωB97M-V": 0.76, "spins_relaxed": ["doublet", "quartet"], "starts_relaxed": {"by the learned potential": 20, "by DFT": 4}, "in_ωB97X-D3(BJ)": {"parts": [{"part": "Rh", "count": 1, "Hirshfeld_charge_e": 0.12, "Hirshfeld_spin": 0.83}, {"part": "Me", "count": 1, "distances_Å": {"Rh–C": 1.997}, "Hirshfeld_charge_e": -0.29, "Hirshfeld_spin": 0.0}, {"part": "Me", "count": 2, "distances_Å": {"Rh–C": 2.109}, "Hirshfeld_charge_e": -0.42, "Hirshfeld_spin": 0.09}], "angles_degrees": {"C–Rh–C": [94, 151]}, "zero_point_energy_eV": 2.816, "atoms_Å": "Rh 0.000 0.000 0.000; C 0.624 0.673 -1.774; H -0.049 1.486 -2.112; H 0.607 -0.127 -2.542; H 1.653 1.082 -1.717; C 0.764 1.663 1.049; H 0.506 2.631 0.574; H 1.874 1.592 1.060; H 0.433 1.712 2.110; C -1.617 -1.077 -0.825; H -2.327 -1.466 -0.063; H -1.212 -1.958 -1.369; H -2.202 -0.485 -1.556"}}], "notes_on_the_results": {"doubts": ["The methods disagree on the spin of RhMe2⁺: the singlet is lower in ωB97M-V, by up to 0.06 eV. The relaxed RhMe2⁺ is taken as the triplet in every method.", "In ωB97M-V, RhMe3 at the anion's structure is a mixture of spins (⟨S²⟩ is 0.44, against 0.00 for a pure singlet), and no energy is corrected for that."]}, "run_times": ["search over shapes, conformers and spins, with the learned potential OrbMol-v2, 2 runs (9 to 13 atoms): 14 to 49 s each on 4 vCPUs (AMD EPYC, Intel Xeon).", "ωB97X-D3(BJ) relaxations of a neutral species, with its vibrations, and its single points in four functionals and with spin–orbit coupling, and its ions at that structure, its Hartree–Fock orbitals and its dipole in small fields, in PySCF, 3 runs (4 to 13 atoms): 35 to 860 s each on 4 vCPUs (AMD EPYC).", "CCSD(T) in a quadruple-zeta basis, in PySCF, 5 runs (13 atoms): 257 to 1,752 s each on 16 vCPUs (AMD EPYC).", "search over the ions' shapes, conformers and spins, with the learned potential OrbMol-v2, 3 runs (4 to 13 atoms): 24 to 34 s each on 4 vCPUs (AMD EPYC, Intel Xeon).", "ωB97X-D3(BJ) relaxations of a cation, with its vibrations, and its single points in four functionals and with spin–orbit coupling, in PySCF, 3 runs (4 to 13 atoms): 17 to 1,463 s each on 4 vCPUs (AMD EPYC, Intel Xeon).", "ωB97X-D3(BJ) relaxations of an anion, with its vibrations, and its single points in four functionals and with spin–orbit coupling, in PySCF, 3 runs (4 to 13 atoms): 29 to 1,029 s each on 4 vCPUs (AMD EPYC).", "CCSD(T) in a quadruple-zeta basis, in PySCF, 6 runs (9 atoms): 105 to 529 s each on 8 vCPUs (AMD EPYC).", "CCSD(T) in a quadruple-zeta basis, in PySCF, 3 runs (4 atoms): 9 to 14 s each on 4 vCPUs (AMD EPYC).", "a repeat of two charges' ωB97M-V single points, for the orbital between them, in PySCF (13 atoms): 163 s on 4 vCPUs (AMD EPYC)."]}